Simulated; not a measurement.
{"formula": "CaPt2AlSi", "space_group": "P4/nmm", "property": "phonon-limited electrical resistivity", "method": {"name": "An attempt at harmonic phonons and their coupling to the electrons by linear response in PBEsol, with spin–orbit coupling, and then at the Boltzmann equation, whose result our own script scales to the converged plasma energy", "program": "dft"}, "notes": ["The second relaxation has no spin–orbit coupling.", "It's in PBEsol since we don't run r²SCAN's linear response with spin–orbit coupling."], "caution": "Some of these results are doubtful; see the notes after them.", "values": {"resistivity_300K_microohm_cm": null}, "structure": {"origin_choice": 2, "cell": {"a": 4.146, "c": 10.418}, "sites": [["Ca", "2c", 0.25, 0.25, 0.2446], ["Pt", "2a", 0.75, 0.25, 0], ["Pt", "2c", 0.25, 0.25, 0.642], ["Al", "2b", 0.75, 0.25, 0.5], ["Si", "2c", 0.25, 0.25, 0.8729]], "relaxed_in": "r²SCAN", "starting_structure": "a calculated one from the Open Quantum Materials Database"}, "ground_state": {"method": "r²SCAN", "program": "dft", "energy_above_hull_meV_per_atom": 1, "magnetic_order": "none"}, "notes_on_the_results": {"notes": ["No value is given. Its phonons are real at the calculated wavevectors but come out imaginary between them, as they do in a crystal that is nearly unstable, or on a mesh that is too coarse. There were 2 runs, in which the phonons' mesh, the k-points and the Fermi surface's mesh stood for supercells of the following widths. At 12, 35 and 93 Å, some phonons came out imaginary between the calculated wavevectors, and λ was 0.65. At 16, 31 and 94 Å, some phonons came out imaginary between the calculated wavevectors, and λ was 0.93. No larger mesh was tried, by our limits on a calculation's memory and time.", "The run's numbers follow all the same. They may be far off.", "The DFT code relaxed the crystal again in PBEsol, where its volume is 1.3% smaller. Linear response gave its harmonic phonons and their coupling to the electrons, with spin–orbit coupling, on a mesh that stands for a supercell 16 Å wide. The electrons' smearing of 0.4 eV, with which the phonons were calculated, can hide a weak charge-density wave. For the sums over the Fermi surface, the phonons and their coupling were interpolated onto a much denser mesh.", "By the Boltzmann equation, phonons give a perfect crystal 53.0 μΩ cm at 300 K, as the inverse of its mean conductivity. It is 43.2 in the plane of a and b, and 97.2 along c.", "Carriers, in PBEsol: a plasma energy of 4.28 eV, 0.56 states per eV per atom at the Fermi level, and a root mean square speed of 0.47 × 10⁶ m/s. The plasma energy is a root mean square over directions. It is 4.82 in the plane of a and b, and 2.91 along c.", "Scattering: λ = 0.93, and λ_tr = 0.95 with each collision counted by how much it turns the current. Half of λ_tr comes from phonons under 7.2 meV. The lifetime, by Drude's formula, is 5.04 fs.", "In μΩ cm, the resistivity is 1207 λ_tr over the square of the plasma energy in eV, times 0.97 for how fully 300 K excites the phonons, and times 0.87 for the rest: the current favours the states that scatter least, and the bands change within kT of the Fermi level. With only the temperature and the phonons' excitation changed, as in Ziman's formula, it rises by 0.349% per K at 300 K, and falls to 11.3 μΩ cm at 77 K, where that formula errs high. Half of the resistivity at 77 K comes from phonons under 6.4 meV.", "The mean free path, weighted by the current, is 3.01 nm. A square wire 8 nm wide along a, the best of three directions at right angles, would have 53.8 μΩ cm, if its walls scatter every electron diffusely. Wires in other directions may differ: in our two tests on cubic metals, they gave up to 7% more in NiAl, and about twice as much in ReO₃.", "By Drude's formula, the resistivity is scaled from the plasma energy on the Fermi surface's mesh to the converged one. The mean free path isn't scaled, and its change with the mesh isn't given. With an eighth of the points on the mesh for the Fermi surface, the resistivity comes out 4% higher, and changes by up to 5% along single directions, and the wire's differs by 2%. The full mesh's density of states is within 3% of the converged one. These numbers are from the run at 16, 31 and 94 Å. At q = (0, 0, 0.5), q = (0.5, 0, 0.5) and q = (0.5, 0.5, 0.5) in the reciprocal axes of the cell that is given, where a distortion would double the primitive cell, the phonons are merely interpolated, so an instability there could be missed. The usual correction of the interpolated phonons, from a finer mesh of k-points, couldn't be had, so they are interpolated plainly, which can put λ a fifth or more off."], "on_the_method": {"known_error": "In our tests on 16 heavy metals it gave 0.6 to 1.3 times the measured resistivities, and typically 0.85 times. Those runs had passed the checks that this one failed."}}, "run_times": {"this_property": ["PBEsol single point, 2 runs (10 atoms): 6 s (64 k-points) and 12 s (486 k-points) on 4 vCPUs (Intel Xeon).", "PBEsol relaxation (10 atoms, 256 k-points, 5 steps): 15 s on 4 vCPUs (Intel Xeon).", "PBEsol+SOC DFPT electron–phonon coupling with its ground state, Boltzmann resistivity and Eliashberg equations, 2 runs (10 atoms): 44 min (128 k-points, 16-point q-mesh, 3,456-point fine k- and q-mesh) and 95 min (216 k-points, 8-point q-mesh, 4,096-point fine k- and q-mesh) on 60 vCPUs (Intel Xeon).", "Together these used 139 vCPU-hours."]}}